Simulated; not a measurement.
{"formula": "Ba2Y2O5", "space_group": "C2/m", "property": "point defect", "of": {"defect": "interstitial H"}, "method": {"name": "r²SCAN supercell at one k-point, searched from several starting structures in PBEsol, relaxed in VASP, given its energies by single points in our DFT code, corrected for its size, and set against HSE06's band edges", "program": "VASP 6.6.1 for the supercells' structures, with our DFT code for their energies, our DFT code for the band edges and the permittivity, and pydefect 0.10.1 for the correction", "known_error": "Hydrogen's levels were 0.07 eV from measured ones on average in eight semiconductors, though in wide gaps it came out deep where a shallow state is also seen; formation energies were 0.5 eV off for Schottky and Frenkel pairs, nearly all in halides, and a like calculation of neutral oxygen vacancies was 0.8 eV off. All those tests but the oxygen vacancies' had VASP's energies for the supercells, and not our DFT code's. The cells weren't relaxed again in our DFT code, which would usually change the energies only slightly."}, "notes": ["Charges from +1 to −1 were calculated, in a supercell of 72 atoms whose images lie 11.1 Å apart. There, at one mean-value k-point, away from Γ, VASP relaxed eleven defect structures with PBEsol, and then, with r²SCAN, the best at each charge that the defect held. A relaxation stops, often at its first step in the second functional, once it is predicted to gain under 4 meV more in the first or 8 meV in the second, and that gain is counted. One that runs out of steps may have up to 50 meV left. The size correction (after Kumagai and Oba) uses a static permittivity of 13.9 to 19.9 by axis.", "Only its likeliest places were calculated, so a lower one may have been missed. Only the nearest neighbours are listed, so longer bonds may be left out. HSE06 often makes so wide a gap too narrow, by a few tenths of an eV or, in the widest, by over 2 eV, so levels may lie further from one edge or both than is given, and one just inside the true gap may be missed. The edges' error also passes into the formation energies of charged states, and of those with a shallow or localised carrier.", "The remaining notes are on the crystal's structure and ground state.", "The gap in r²SCAN is typically 20 to 30% too narrow, by our tests."], "caution": "The crystal's structure or ground state is in some doubt; see the notes after the results.", "structure": {"cell": {"a": 12.346, "b": 4.299, "c": 7.082, "beta": 123.71}, "sites": [["Ba", "4i", 0.3702, 0, 0.0214], ["Y", "4i", 0.1125, 0, 0.4132], ["O", "2a", 0, 0, 0], ["O", "4i", 0.1133, 0, 0.7265], ["O", "4i", 0.3442, 0, 0.6188]], "relaxed_in": "r²SCAN", "starting_structure": "a calculated one from the Alexandria database"}, "values": {"host_band_gap_eV": 4.35, "stable_charges": [1, -1], "transition_levels": [{"charges": "+1/-1", "above_valence_band_eV": 3.04, "below_conduction_band_eV": 1.31}], "formation_energy_with_fermi_level_at_valence_band_top_eV": {"+1": -1.75, "-1": 4.32}, "formation_energy_with_fermi_level_in_mid_gap_eV": 0.42, "growth_for_these_energies": {"favours_the_defect": "most", "chemical_potentials_from_elements_at_0_K_eV": {"H": -0.71}, "in_equilibrium_with": ["H₂ gas at 1000 K and 1 bar"]}}, "ground_state": {"method": "r²SCAN", "program": "our DFT code", "energy_above_hull_meV_per_atom": 56, "magnetic_order": "none"}, "notes_on_the_results": {"notes": ["Aligned by the mean electrostatic potential, HSE06's valence-band top lies 0.74 eV below r²SCAN's, and its conduction-band bottom 0.34 eV above r²SCAN's, whose gap is 3.28 eV with the supercell's settings. Unless it is said below, a deep level stays put while those edges move, so its depth changes by that edge's shift.", "The formation energies and levels are from single points in our DFT code with r²SCAN, at the same k-point, on the structures that VASP relaxed: the perfect cell's and the defect's at charges of +1, 0 and −1. The elements' energies are our DFT code's too, as the chemical potentials are. The structures, the spins and the orbitals that decide which states count are VASP's. So are r²SCAN's own gap and band edges above.", "The level (+1/−1) takes more than one electron at once (negative U), and there the charge 0 lies 1.28 eV higher by a hydrogen-like estimate.", "At a charge of +1, it has 1 O at 1.00 Å. At a charge of −1, it has 1 Y at 2.47 Å, 7 O at 2.54 to 2.98 Å and 3 Ba at 2.55 to 2.59 Å.", "H₂ is taken as no richer than at 1000 K and 1 bar, and all else is at 0 K. Steam and hydrogen's other gaseous compounds are counted only as solids at 0 K, so in a crystal that hydrogen reduces easily the true formation energy is higher. With the Fermi level less than 1.75 eV above the valence-band top, or less than 0.03 eV below the conduction-band bottom, its energy is below zero, so it would form until it had pushed the Fermi level back.", "The remaining notes are on the crystal's structure and ground state.", "Another structure of this formula, one built by analogy in space group Pbam, lies 5 meV per atom below the crystal."]}, "run_times": {"this_property": ["Our DFT code, r²SCAN single point, 5 runs: from 7 s (9 atoms, 72 k-points) to 53 s (73 atoms, 1 k-point, spin-polarised) on 4 vCPUs (Intel Xeon), summing to 2.3 min.", "Our DFT code, HSE06 single point with band energies (9 atoms, 36 k-points, bands at 3 k-points): 29 s on 16 vCPUs (AMD EPYC).", "Our DFT code, r²SCAN single point with band energies (9 atoms, 135 k-points, bands at 4 k-points): 6 s on 4 vCPUs (AMD EPYC 9R45).", "Our DFT code, r²SCAN DFPT Γ-point phonons, permittivity and Born charges with their ground state (9 atoms, 72 k-points, further k-points of its own for the field's response): 19 s on 16 vCPUs (AMD EPYC).", "pydefect, finite-size charge corrections, 12 runs: 2 to 3 s each on 4 vCPUs, summing to 26 s.", "Its runs, timed or not, include those on the perfect crystal, and any on an element, but not those behind its hull of competing phases."]}}